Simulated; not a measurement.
{"series": "Core levels after adsorption of O3 on monoclinic HfO₂(-111)", "what_changes": "how the surface is ended", "about": "These values are gathered from the members' own records, and the series may have further members that aren't given here. A pair of members is compared in the methods that have both. The methods disagree on it if two put it in opposite orders, each by more than any stated margin, and it's otherwise too close to tell if one is within that margin. Signs are counted likewise. A percentage is null where the mean size is within the margin. Agreement between methods doesn't show that they're right.", "quantities": [{"quantity": "shift from the substrate's own line, of a surface atom that the species has changed, in eV", "methods_and_checks": ["Plane-wave PAW DFT in VASP 6.6.1, as the difference of total energies with and without a core hole, corrected on a surface for the hole's periodic images. Each functional takes the same structure, which r²SCAN+rVV10 in our DFT code relaxed, mostly from a learned potential's proposal. Each element's binding energies are tied to one measured line, so the functionals' agreement on their size shows little, and it's their changes between members that test them. The runs have a frozen core, and on our test molecules r²SCAN's 2p shifts of Al, Si, P and S were on average 6 to 7% larger than all-electron PySCF's, by up to 0.6 eV, and some metals' were off by as large a share or more. A small shift whose initial- and final-state parts nearly cancel can be off by a larger one. A member with unlike atoms of an element gives the sort that its note names. Unless the quantity names an element, that atom can be of another element from one member to the next, as the one that binds comes first. Outside metals each face has its own zero, its vacuum level, so a change of binding energy between faces includes that of their potentials, and spectra wouldn't show it as it stands. Members can differ in their site and coverage, and their own records have the known errors."], "members": [{"member": "fluorinated monoclinic HfO₂(-111), with 18.3 F per nm²", "note": "4f7/2 of surface Hf bonded to 3 O and 4 F, and to O of the species; its sort is unchecked against measurements", "r²SCAN": 1.07, "HSE06": 1.13, "PBEsol": 1.01}, {"member": "hydroxylated monoclinic HfO₂(-111), with 2.3 terminal OH and 2.3 bridging OH per nm²", "note": "4f7/2 of surface Hf bonded to 6 O, and to O of the species; its sort is unchecked against measurements", "r²SCAN": 0.39, "HSE06": 0.48, "PBEsol": 0.35}], "agreement": {"margin": 0.1, "all methods": {"on_each_member's_sign": {"agree": 2, "disagree": 0}, "on_each_pair's_order": {"agree": 1, "disagree": 0}}, "HSE06 against r²SCAN": {"on_each_member's_sign": {"agree": 2, "disagree": 0}, "on_each_pair's_order": {"agree": 1, "disagree": 0}, "mean_difference": 0.075, "mean_absolute_difference_as_percent_of_the_mean_size": 10.3, "mean_absolute_difference_in_changes_between_members_as_percent_of_their_mean_size": 4.4}, "PBEsol against r²SCAN": {"on_each_member's_sign": {"agree": 2, "disagree": 0}, "on_each_pair's_order": {"agree": 1, "disagree": 0}, "mean_difference": -0.05, "mean_absolute_difference_as_percent_of_the_mean_size": 6.8, "mean_absolute_difference_in_changes_between_members_as_percent_of_their_mean_size": 2.9}}}]}